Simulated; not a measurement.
{"formula": "La2OSe2", "space_group": "Cmc2_1", "property": "orbital make-up of the electronic states", "method": {"name": "r²SCAN+rVV10, with Löwdin's projections of the states", "program": "our DFT code", "known_error": "In our tests on 61 crystals, our DFT code and VASP agreed within 0.05 eV on a centre and 1 point on a share nine times in ten, but another choice of orbitals often changes a share by 10 to 60% of itself, and typically moves a centre by 0.1 eV, or by 0.3 for an early metal's d and 0.7 for a metal's p."}, "notes": ["Our DFT code projects the states on free atoms' orbitals, made orthogonal by Löwdin's method, and our own script averages over energy, so counts and shares are approximate.", "A shell's centre is the mean energy of the middle 80% of its filled states, over all its element's atoms, and its marks are the means around their 10% and 90% points. Its count includes its share of the bonds, so a formally empty shell has one too.", "What a shell has below the lowest energy that is counted, as in the 2s bands of N, O and F, is left out, so its count can be short.", "Energies are from the valence-band top, and states are counted down to −12 eV. A shell may have gaps between its marks, so its centre is a mean and needn't be a level. Weight in a distant band can pull a mark far out, and the centre too.", "The shares of the highest filled and the lowest empty state are means over any states that are degenerate with them. Those within 0.3 eV can differ, since a flatter band nearby can outweigh that state.", "The rest of the states lies in shells that aren't named, such as most elements' outer s, or in no orbital, as between the atoms. Most metals' empty p shells aren't projected on, so their neighbours' counts and shares take in part of that weight.", "The d shell of La is wide enough to take in part of the neighbours' states, so its weight in the filled states can be too high.", "The f shell of La is empty in the free atom, so its count is mixed in from other states, and its weight in the filled states depends much on the projection.", "r²SCAN puts the empty f levels of La too low, so their share of the lowest empty states can be too high.", "These states are calculated without spin–orbit coupling, which would split Se 4p.", "The remaining notes are on the crystal's structure and ground state.", "The gap in r²SCAN+rVV10 is typically 20 to 30% too narrow, by our tests."], "caution": "The crystal's structure or ground state is in some doubt; see the notes after the results.", "values": {"filled_shells": {"La 5d": {"electrons_per_atom": 1.5, "centre_eV": -2.29, "lower_mark_eV": -7.8, "upper_mark_eV": -0.8}, "La 4f": {"electrons_per_atom": 0.2, "centre_eV": -1.29, "lower_mark_eV": -3.3, "upper_mark_eV": -0.2}, "O 2p": {"electrons_per_atom": 4.7, "centre_eV": -2.21, "lower_mark_eV": -3.1, "upper_mark_eV": -0.9}, "Se 4p": {"electrons_per_atom": 4.6, "centre_eV": -1.37, "lower_mark_eV": -2.7, "upper_mark_eV": -0.2}}, "shares_within_0.3_eV_of_the_valence_band_top_percent": {"Se 4p": 78, "O 2p": 7, "La 5d": 7, "La 4f": 4, "the rest": 3}, "shares_within_0.3_eV_of_the_conduction_band_bottom_percent": {"La 5d": 67, "La 4f": 17, "Se 4p": 9, "O 2p": 1, "the rest": 7}, "shares_of_the_highest_filled_state_percent": {"Se 4p": 78, "O 2p": 9, "La 4f": 5, "La 5d": 5, "the rest": 3}, "shares_of_the_lowest_empty_state_percent": {"La 5d": 71, "La 4f": 14, "Se 4p": 8, "the rest": 7}}, "structure": {"cell": {"a": 4.17, "b": 15.932, "c": 7.523}, "sites": [["La", "4a", 0, 0.0586, 0], ["La", "4a", 0, 0.3421, 0.1132], ["O", "4a", 0, 0.0971, 0.6847], ["Se", "4a", 0, 0.2942, 0.4958], ["Se", "4a", 0, 0.4592, 0.8044]], "relaxed_in": "r²SCAN+rVV10", "starting_structure": "a calculated one from the Alexandria database"}, "ground_state": {"method": "r²SCAN+rVV10", "program": "our DFT code", "energy_above_hull_meV_per_atom": 47, "magnetic_order": "none"}, "notes_on_the_results": {"notes": ["The remaining notes are on the crystal's structure and ground state.", "Another structure of this formula, one from the Materials Project in space group P2_1/c, lies 47 meV per atom below the crystal."]}, "run_times": {"this_property": ["Our DFT code, r²SCAN+rVV10 single point with density of states (10 atoms, 144 k-points, 1,568-point k-mesh for the density of states): 1.9 min on 16 vCPUs (Intel Xeon)."]}}